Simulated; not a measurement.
{"reaction": "SiH2(NMe2)2 → SiH(NMe2)2 + H", "what": "Loss of H from bis(dimethylamino)silane as a radical, in the gas", "ligands": {"NMe2": "dimethylamido"}, "about": "Each species is calculated as one uncharged molecule in vacuum, in its lowest form found, whatever its form in a real solid, liquid or vapour. Molecules are chosen to fill series, and some have never been made.", "series": ["Loss of H from MH2(NMe2)2 as a radical, in the gas", "Loss of X from Si(NMe2)2X2 as a radical, in the gas", "Loss of H from SiH2Z2 as a radical, in the gas", "Loss of H from SiHₙ(NMe2)₄₋ₙ as a radical, in the gas"], "method": {"program": "The DFT code, in Gaussian basis sets, with all electrons and scalar relativity (X2C).", "structures": "Shapes, conformers and spins were searched with the learned potential OrbMol-v2. The lowest few of each spin were then relaxed in PBE0-D3(BJ), which also gave the harmonic vibrations. That used x2c-TZVPPall on C and H, and the energies' basis on other atoms.", "energies": "Single points on those structures, each with a search for lower electronic states, in x2c-TZVPPall (quadruple zeta from K on) with added diffuse functions, and with no counterpoise correction. Open shells are unrestricted, and so is a singlet where that lowers it. Each species has the spin that is lowest in ωB97M-V, which is the main method. ωB97M(2) is a double hybrid.", "CCSD(T)": "On restricted Hartree–Fock orbitals, in x2c-TZVPPall, plus MP2's change on going to x2c-QZVPPall with added diffuse functions. Hf to Hg instead have cc-pwCVTZ-PP and cc-pwCVQZ-PP, with core potentials. The valence is correlated, with any shells just under it, and the rest is frozen. It isn't extrapolated to a complete basis.", "thermal_terms": "An ideal gas at 1 bar, of rigid rotors with PBE0-D3(BJ)'s unscaled harmonic vibrations. The entropy of modes under about 100 cm⁻¹ is damped by Grimme's formula. Only one conformer counts, so entropies and free energies of floppy molecules are rough. All the methods share these terms, and the spin–orbit shift.", "charges_and_bond_orders": "Intrinsic charges and spin populations come from the DFT code's own form of intrinsic atomic orbitals, and bond orders are Wiberg–Mayer indices in similar orbitals.", "spin_orbit_coupling": "Only degenerate radicals' first-order lowering is counted, from their PBE0 orbitals, or for a free atom from the DFT code's built-in PBE atom."}, "check_against_measurements": "On 36 measured main-group bond enthalpies (nearly all to H, halogens or alkyls, and none of them to Ga or In), ωB97M-V is off by a mean of 10 kJ/mol (3.1%), and passes the marks that were set beforehand. Its changes between like molecules are 18% off, and 40 of the 40 clear ones have the right sign. The other methods' mean errors are PBE0-D3(BJ) 4.7% on 39, r²SCAN-D4 5.4% on 39, ωB97M(2) 3.3%, CCSD(T) 3.3% on 38. Cases that the two ωB97M functionals were probably fitted to don't count for those.", "check_of_the_search": "Of 139 random reactions that were searched again, with 2.5 times the effort and other random starts, 0 of 263 species and 2 of 32 saddles came out over 4 kJ/mol lower. The largest fall in a barrier was 41 kJ/mol (13%). The reaction enthalpies moved by a mean of 0.1 kJ/mol (0.04%). That leaves out 1 whose repeat hadn't ended.", "products_less_reactants": {"enthalpy_at_298_K_kJ_per_mol": {"ωB97M-V": 390.1, "PBE0-D3(BJ)": 364.9, "r²SCAN-D4": 364.0, "ωB97M(2)": 388.3, "CCSD(T)": 386.8}, "agreement": "The 5 values agree on its sign. They span 26 kJ/mol, or 7% of ωB97M-V's.", "its_parts_kJ_per_mol": {"ωB97M-V electronic energy": 409.2, "spin–orbit shift": 0.0, "PBE0-D3(BJ) zero-point energy": -24.9, "heating to 298 K": 5.8}, "PBE0-D3(BJ)_entropy_at_298_K_J_per_mol_K": 124, "ωB97M-V_Gibbs_energy_at_1_bar_kJ_per_mol": {"298 K": 353, "500 K": 327, "700 K": 300}, "D3(BJ)_dispersion's_part_of_PBE0's_value_kJ_per_mol": 1.0}, "the_broken_bond_in_PBE0-D3(BJ)": {"ligand": "H", "distances_Å": {"Si–H": 1.493}, "bond_order": 0.88, "relaxed_force_constant_N_per_m": 268, "ligand's_intrinsic_charge_e": -0.18, "ligand's_Bader_charge_e": -0.69, "electronic_energy_to_part_the_unrelaxed_fragments_kJ_per_mol": 385, "their_relaxation_afterwards_kJ_per_mol": {"the rest": -2, "the ligand": 0}}, "ceilings_on_the_rate": {"method": "A rough ceiling, as no path was searched: the equilibrium constant, times the rate at which the two products would rejoin if every collision of hard spheres 5 Å across did so, and at most kT/h. A barrier to rejoining, a change of spin or the need to line up makes the real rate lower, perhaps by powers of ten. It's the forward rate alone, in the high-pressure limit, so a small molecule at a reactor's pressure can be far slower, and a surface far faster. The rates aren't checked against measurements, and an error of 10 kJ/mol changes one 8-fold at 300 °C. The methods share their entropies, whose error can be tenfold too, and isn't in the spread.", "200 °C": {"log10_of_the_rate_per_s": {"ωB97M-V": -25.9, "PBE0-D3(BJ)": -23.1, "r²SCAN-D4": -23.0, "ωB97M(2)": -25.7, "CCSD(T)": -25.6}, "spread_across_methods_in_powers_of_ten": 2.9, "in_ωB97M-V": {"set_by": "the products' parting", "ΔH_kJ_per_mol": 393, "log10_of_the_prefactor_of_exp(−ΔH/RT)_per_s": 17.4}}, "300 °C": {"log10_of_the_rate_per_s": {"ωB97M-V": -18.4, "PBE0-D3(BJ)": -16.1, "r²SCAN-D4": -16.0, "ωB97M(2)": -18.2, "CCSD(T)": -18.1}, "spread_across_methods_in_powers_of_ten": 2.4, "in_ωB97M-V": {"set_by": "the products' parting", "ΔH_kJ_per_mol": 394, "log10_of_the_prefactor_of_exp(−ΔH/RT)_per_s": 17.5}}, "400 °C": {"log10_of_the_rate_per_s": {"ωB97M-V": -13.1, "PBE0-D3(BJ)": -11.1, "r²SCAN-D4": -11.0, "ωB97M(2)": -12.9, "CCSD(T)": -12.8}, "spread_across_methods_in_powers_of_ten": 2.0, "in_ωB97M-V": {"set_by": "the products' parting", "ΔH_kJ_per_mol": 395, "log10_of_the_prefactor_of_exp(−ΔH/RT)_per_s": 17.5}}}, "species": [{"species": "SiH2(NMe2)2", "name": "bis(dimethylamino)silane", "formula": "C4H14N2Si", "spin": "singlet", "starts_relaxed": {"by the learned potential": 32, "by DFT, until clearly higher": 2}, "in_PBE0-D3(BJ)": {"bonds_to_the_centre": [{"ligand": "H", "count": 2, "distances_Å": {"Si–H": 1.493}, "bond_order": 0.88, "relaxed_force_constant_N_per_m": 268, "ligand's_intrinsic_charge_e": -0.18}, {"ligand": "NMe2", "count": 2, "distances_Å": {"Si–N": 1.713}, "bond_order": 0.87, "relaxed_force_constant_N_per_m": 427, "ligand's_intrinsic_charge_e": -0.35}], "angles_degrees": {"H–Si–H": [109], "H–Si–N": [103, 116], "N–Si–N": [110]}, "centre's_charge_e": {"intrinsic": 1.05, "Bader": 2.95}, "dipole_moment_D": 0.87, "highest_filled_level_eV": -6.24, "orbital_gap_eV": 6.02, "zero_point_energy_kJ_per_mol": 479.2, "entropy_at_298_K_J_per_mol_K": 412, "strongest_harmonic_infrared_bands_[cm⁻¹,km/mol]": [[916, 303], [1028, 189], [2161, 188], [2984, 393], [3022, 185]], "atoms_Å": "Si 0.000 0.000 0.000; H -1.161 -0.906 -0.244; H -0.040 1.107 -1.000; C 2.685 -0.578 0.168; N 1.348 -1.052 -0.088; C 1.298 -2.361 -0.685; H 2.652 0.399 0.652; H 3.223 -1.263 0.835; H 3.275 -0.484 -0.754; H 1.792 -3.102 -0.045; H 0.263 -2.674 -0.826; H 1.795 -2.391 -1.665; C -0.369 2.203 1.655; N 0.015 0.824 1.501; C 0.128 0.107 2.746; H 0.354 2.742 2.279; H -0.408 2.696 0.683; H -1.355 2.310 2.127; H 0.457 -0.917 2.563; H -0.825 0.070 3.291; H 0.866 0.581 3.406"}}, {"species": "SiH(NMe2)2", "name": "bis(dimethylamido)hydridosilicon", "formula": "C4H13N2Si", "spin": "doublet", "⟨S²⟩_in_ωB97M-V": 0.752, "starts_relaxed": {"by the learned potential": 32, "by DFT, until clearly higher": 2}, "in_PBE0-D3(BJ)": {"bonds_to_the_centre": [{"ligand": "H", "count": 1, "distances_Å": {"Si–H": 1.506}, "bond_order": 0.88, "relaxed_force_constant_N_per_m": 240, "ligand's_intrinsic_charge_e": -0.16}, {"ligand": "NMe2", "count": 2, "distances_Å": {"Si–N": 1.719}, "bond_order": 0.91, "relaxed_force_constant_N_per_m": 420, "ligand's_intrinsic_charge_e": -0.34}], "angles_degrees": {"H–Si–N": [103, 116], "N–Si–N": [108]}, "centre's_charge_e": {"intrinsic": 0.8, "Bader": 2.19}, "centre's_intrinsic_spin_population": 0.74, "dipole_moment_D": 1.29, "highest_filled_level_eV": -4.88, "orbital_gap_eV": 3.39, "zero_point_energy_kJ_per_mol": 454.3, "entropy_at_298_K_J_per_mol_K": 421, "strongest_harmonic_infrared_bands_[cm⁻¹,km/mol]": [[1019, 222], [2054, 187], [2987, 296], [2994, 102], [3022, 97]], "atoms_Å": "Si 0.000 0.000 0.000; H -0.833 0.670 -1.062; C -0.180 1.643 2.243; N -0.432 0.364 1.623; C -1.244 -0.517 2.423; H 0.447 2.260 1.600; H 0.336 1.522 3.205; H -1.114 2.188 2.436; H -2.233 -0.086 2.630; H -1.391 -1.468 1.907; H -0.768 -0.728 3.389; C 1.992 1.095 -1.589; N 1.574 0.640 -0.288; C 2.663 0.432 0.632; H 2.683 0.391 -2.069; H 1.128 1.225 -2.241; H 2.505 2.062 -1.513; H 3.387 -0.299 0.250; H 2.285 0.071 1.589; H 3.204 1.370 0.812"}}, {"species": "H", "name": "hydrogen atom", "formula": "H", "smiles": "[H]", "spin": "doublet", "⟨S²⟩_in_ωB97M-V": 0.75}], "run_times": ["search over shapes, conformers and spins, with the learned potential OrbMol-v2, 2 runs (20 to 21 atoms): 61 to 83 s each on 4 vCPUs (AMD EPYC).", "PBE0-D3(BJ) relaxations and vibrations, in the DFT code, 2 runs (20 to 21 atoms): 66 to 79 s each on 8 vCPUs (AMD EPYC).", "single points in four functionals, with PBE0's charges and bond orders, in the DFT code, 2 runs (20 to 21 atoms): 51 to 60 s each on 8 vCPUs (AMD EPYC).", "PBE0-D3(BJ) relaxations and vibrations, in the DFT code (1 atoms): 4 s on 4 vCPUs (Intel Xeon).", "single points in four functionals, with PBE0's charges and bond orders, in the DFT code (1 atoms): 7 s on 4 vCPUs (Intel Xeon).", "CCSD(T) in a triple-zeta basis, and MP2 in a quadruple-zeta one, in the DFT code (21 atoms): 184 s on 16 vCPUs (AMD EPYC).", "CCSD(T) in a triple-zeta basis, and MP2 in a quadruple-zeta one, in the DFT code, in which at least one calculation stopped for want of memory (20 atoms): 68 s on 16 vCPUs (AMD EPYC).", "CCSD(T) in a triple-zeta basis, and MP2 in a quadruple-zeta one, in the DFT code (20 atoms): 623 s on 32 vCPUs (AMD EPYC).", "CCSD(T) in a triple-zeta basis, and MP2 in a quadruple-zeta one, in the DFT code (1 atoms): 2 s on 4 vCPUs (AMD EPYC).", "PBE0-D3(BJ) single points of the two unrelaxed fragments, in the DFT code (20 atoms): 10 s on 4 vCPUs (AMD EPYC)."]}